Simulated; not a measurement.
{"material": "amorphous In₃₈Hf₂₉Zn₂₃Sn₁₀ oxide", "family": "amorphous oxide semiconductors", "design": {"base": "In", "second": "Zn", "second_percent": 23, "third": "Hf", "third_percent": 29, "fourth": "Sn", "fourth_percent": 10}, "nominal_atomic_percent": {"Hf": 11.24, "In": 14.73, "O": 61.24, "Sn": 3.88, "Zn": 8.91}, "method": "One cell of this glass, which learned potentials quenched from the melt and DFT then relaxed. One cell's values scatter about the glass's. Springs kept the hot anions from pairing. So fast a quench leaves more disorder than a real glass has, and the composition may really crystallise or unmix. VASP then calculated the cells in r²SCAN+rVV10 at one k-point, without spin. A cell counts as relaxed if no force is over 0.15 eV/Å. A learned potential proposes how the ions follow a strain or a field, and directions in which it slides are pinned. That can leave one cell's modulus a fifth too high. The moduli are Voigt's averages, an upper bound. Neighbours are counted within 1.32 times the cation's usual distance to its three nearest anions, and their means are over the cations. The mean bond length averages each kind of bond's median. The formation energy is from the elements' crystals and molecules, whose runs had their own cutoff and k-meshes, with no correction. The electrons' responses are plain r²SCAN's. ε∞ is from our DFT code, by perturbation theory on a 3×3×3 mesh, with the cells as VASP had relaxed them. The ions' part of κ is VASP's, with Born charges from a finite field at one k-point. The spectrum is VASP's, of independent electrons on a 3×3×3 mesh, with the empty bands raised by HSE06's shift. Tauc's line is fitted where α is 30,000 to 200,000 per cm, and no gap is given where it ends well below the cells' lowest transitions. The index is at 633 nm, from our DFT code's ε∞, with that spectrum's dispersion.", "check_against_measurements": {"summary": "Against measurements on dense films and bulk glasses of oxides and oxynitrides, this method's mean error, and its root-mean-square error in a change, were: density 1% low and 5% (45 cases); Young's modulus 18% low and 21% (29 cases); index 1% high and 3% (34 cases); dielectric constant κ 3% low and 37% (76 cases); Tauc gap 13% low and 23% (31 cases, and 1 with no value). Over amorphous materials of all sorts, they were 1% high and 2% for 50 bond lengths, and 1% high and 13% for 53 coordination numbers. No formation energy or thermal conductivity was compared. Those cases had ε∞ from VASP's finite field at one k-point, so the index and κ with our DFT code's ε∞ haven't been compared with measurements.", "properties": {"density": {"bar": "met", "least_change_taken_as_resolved": "12%"}, "Young's modulus": {"bar": "missed, with an error in a change of 21% (23% among films), against a bar of 11% and 64% for predicting no change", "least_change_taken_as_resolved": "26%"}, "refractive index": {"bar": "missed, with an error in a change of 4.1% among films, against a bar of 3.5% and 19% for predicting no change", "least_change_taken_as_resolved": "7%"}, "dielectric constant κ": {"bar": "missed, with an error in a change of 37% (45% among films), against a bar of 15% and 90% for predicting no change", "least_change_taken_as_resolved": "57%"}, "mean bond length": {"bar": "missed, with an error in a change of 2.7% among films, against a bar of 2% and 22% for predicting no change", "least_change_taken_as_resolved": "4%"}, "mean coordination number": {"bar": "missed, with an error in a change of 13% (15% among films), against a bar of 10% and 69% for predicting no change", "least_change_taken_as_resolved": "17%"}}}, "atoms_in_the_cell": {"Hf": 12, "In": 14, "O": 62, "Sn": 4, "Zn": 9}, "density_g_per_cm3": 7.424, "youngs_modulus_gpa": 95.722, "mean_coordination": 5.359, "mean_bond_length_angstrom": 2.086, "formation_energy_ev_per_atom": -2.406, "static_dielectric_constant": 17.703, "refractive_index": 2.099, "bulk_modulus_gpa": 85.309, "shear_modulus_gpa": 36.452, "electronic_dielectric_constant": 4.241, "hse06_gap_between_levels_at_gamma_ev": 3.138, "failures": [], "structure_from_the_learned_potential": {"cubic_cell_side_angstrom": 10.946, "positions_angstrom": {"Hf": [[7.456, 7.86, 10.396], [7.874, 10.717, 8.295], [5.995, 4.755, 0.988], [9.543, 7.017, 4.881], [3.241, 5.611, 6.273], [5.918, 1.44, 4.461], [4.533, 8.912, 7.893], [7.848, 2.086, 10.622], [10.266, 10.073, 10.433], [6.957, 6.382, 6.886], [1.662, 8.498, 5.24], [7.006, 7.391, 2.807]], "In": [[6.114, 3.283, 8.183], [5.984, 4.561, 4.309], [0.579, 4.756, 3.286], [9.02, 3.368, 5.613], [1.304, 2.959, 6.441], [10.317, 7.651, 8.187], [1.8, 2.682, 1.056], [10.854, 2.288, 9.341], [3.208, 6.08, 2.212], [10.609, 7.914, 1.874], [4.666, 0.402, 10.049], [3.04, 3.11, 9.087], [2.562, 8.874, 0.043], [7.561, 10.746, 1.621]], "O": [[7.241, 2.948, 4.825], [7.205, 6.342, 0.866], [3.83, 10.389, 0.859], [9.86, 1.654, 4.289], [5.613, 8.744, 3.656], [5.856, 3.342, 2.37], [10.321, 2.584, 7.02], [0.739, 9.353, 0.814], [3.573, 2.148, 0.027], [5.456, 5.953, 2.793], [0.502, 9.244, 8.99], [1.38, 1.454, 2.715], [2.698, 4.057, 2.473], [1.89, 4.371, 4.97], [0.973, 6.16, 1.718], [9.675, 10.482, 2.447], [6.853, 8.825, 1.265], [8.981, 6.942, 2.824], [7.364, 6.26, 4.757], [8.457, 10.918, 6.37], [9.224, 3.364, 9.927], [8.315, 8.766, 4.573], [2.549, 9.711, 3.844], [8.324, 10.922, 10.517], [6.045, 8.209, 6.747], [7.685, 4.347, 7.254], [2.926, 9.693, 6.702], [10.025, 4.997, 4.742], [0.209, 7.937, 3.904], [5.929, 10.215, 8.687], [0.004, 1.073, 0.219], [5.504, 0.144, 5.88], [2.228, 4.394, 7.574], [0.333, 7.506, 6.364], [7.31, 0.173, 3.688], [7.273, 6.354, 8.984], [8.418, 1.86, 1.587], [8.545, 8.861, 8.849], [1.614, 1.541, 8.259], [4.558, 4.606, 8.686], [10.838, 3.465, 1.847], [9.323, 8.339, 0.213], [4.484, 1.808, 8.21], [4.65, 2.998, 4.917], [10.305, 6.03, 9.412], [2.426, 1.528, 5.453], [1.337, 3.729, 10.224], [2.244, 6.92, 10.205], [5.194, 7.875, 9.671], [5.203, 5.406, 6.109], [8.844, 6.927, 6.789], [3.269, 9.948, 9.277], [2.838, 6.938, 4.827], [7.336, 1.672, 8.647], [4.21, 5.326, 0.402], [9.932, 0.408, 8.683], [6.14, 1.008, 0.463], [3.53, 7.066, 7.682], [6.541, 3.623, 10.391], [4.583, 0.742, 3.107], [3.505, 7.992, 1.748], [0.153, 10.365, 5.396]], "Sn": [[9.179, 10.608, 4.453], [4.144, 9.682, 2.685], [10.289, 1.562, 2.232], [3.998, 6.286, 9.571]], "Zn": [[1.738, 10.481, 8.167], [3.807, 0.778, 6.589], [0.774, 5.623, 10.633], [2.984, 2.879, 4.011], [10.403, 0.558, 6.83], [8.731, 4.993, 9.034], [6.492, 9.416, 5.262], [1.51, 0.33, 4.224], [4.802, 1.903, 1.562]]}}, "structure_relaxed_by_dft": {"cubic_cell_side_angstrom": 10.909, "positions_angstrom": {"Hf": [[7.351, 7.939, 10.32], [7.858, 10.683, 8.258], [5.95, 4.804, 0.953], [9.52, 6.962, 4.858], [3.222, 5.591, 6.228], [5.894, 1.381, 4.532], [4.523, 8.879, 7.865], [7.805, 2.1, 10.595], [10.209, 10.031, 10.393], [6.949, 6.352, 6.86], [1.678, 8.449, 5.201], [6.992, 7.382, 2.782]], "In": [[6.089, 3.274, 8.126], [5.982, 4.518, 4.28], [0.574, 4.746, 3.27], [8.992, 3.336, 5.61], [1.282, 2.951, 6.41], [10.334, 7.611, 8.154], [1.817, 2.694, 1.049], [10.809, 2.292, 9.307], [3.213, 6.095, 2.327], [10.549, 7.877, 1.859], [4.664, 0.41, 10.04], [3.038, 3.094, 9.053], [2.545, 8.846, 0.009], [7.529, 10.73, 1.628]], "O": [[7.203, 2.895, 4.872], [7.138, 6.408, 0.832], [3.765, 10.391, 0.845], [9.851, 1.638, 4.282], [5.587, 8.692, 3.664], [5.879, 3.395, 2.347], [10.282, 2.559, 7.017], [0.72, 9.295, 0.792], [3.586, 2.168, 0.031], [5.452, 5.957, 2.789], [0.521, 9.224, 8.959], [1.392, 1.446, 2.692], [2.713, 4.044, 2.466], [1.875, 4.35, 4.948], [0.988, 6.152, 1.724], [9.656, 10.447, 2.431], [6.727, 8.854, 1.267], [8.96, 6.85, 2.804], [7.363, 6.216, 4.745], [8.445, 10.858, 6.331], [9.191, 3.371, 9.917], [8.287, 8.707, 4.498], [2.564, 9.641, 3.8], [8.279, 10.904, 10.477], [6.055, 8.183, 6.752], [7.67, 4.351, 7.242], [2.911, 9.646, 6.648], [9.994, 4.955, 4.739], [0.191, 7.929, 3.892], [5.99, 10.062, 8.82], [10.905, 1.059, 0.208], [5.498, 0.096, 5.979], [2.225, 4.38, 7.535], [0.424, 7.375, 6.347], [7.296, 0.171, 3.7], [7.231, 6.395, 8.953], [8.397, 1.872, 1.59], [8.597, 8.86, 8.836], [1.616, 1.546, 8.22], [4.536, 4.598, 8.624], [10.808, 3.464, 1.828], [9.205, 8.366, 0.269], [4.483, 1.782, 8.189], [4.633, 2.958, 4.909], [10.262, 6.023, 9.415], [2.393, 1.505, 5.433], [1.333, 3.719, 10.179], [2.159, 6.92, 10.093], [5.097, 7.828, 9.645], [5.184, 5.39, 6.063], [8.83, 6.957, 6.763], [3.283, 9.946, 9.21], [2.842, 6.862, 4.691], [7.302, 1.666, 8.609], [4.141, 5.329, 0.404], [9.894, 0.411, 8.651], [6.115, 1.045, 0.487], [3.507, 7.064, 7.608], [6.508, 3.651, 10.338], [4.597, 0.723, 3.123], [3.527, 7.959, 1.685], [0.166, 10.281, 5.377]], "Sn": [[9.169, 10.547, 4.427], [4.165, 9.638, 2.63], [10.267, 1.562, 2.219], [3.909, 6.245, 9.525]], "Zn": [[1.73, 10.458, 8.127], [3.748, 0.755, 6.589], [0.755, 5.598, 10.636], [2.967, 2.844, 3.99], [10.397, 0.522, 6.808], [8.674, 5.012, 9.059], [6.488, 9.357, 5.248], [1.528, 0.296, 4.182], [4.797, 1.949, 1.607]]}}, "run_times": ["r²SCAN response to a field in our DFT code, 4 runs (98 to 103 atoms): 35 to 37 s each on one H100."]}